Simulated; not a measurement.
{"formula": "Ti2Co3Zn2", "space_group": "R-3m", "property": "magnetic ground state among collinear orders", "method": {"name": "r²SCAN", "program": "dft", "known_error": "On metals of V to Ni other than oxides and halides in our tests, it told rightly whether a magnet has a net moment or is an antiferromagnet in 82 of 96, made strong magnets' net moments 14% too large on average, and gave moments to 13 of 22 that have no magnetic order. Its competing phases and elements may have used any of our builds. Put on one zero, their energies agreed within 0.13 meV per atom in nine of ten, but about one magnetic run in fifty ended in another state."}, "notes": ["The moments are spins alone, and a site's is that within a sphere whose radius is about 0.4 of its atom's shortest bond.", "A label such as Co1 counts that element's sites, in the structure's order.", "r²SCAN puts the magnetic metals Cr, Fe and Co too low in energy beside many of their compounds, so one that has been made can seem unstable, most of all where that element is among its competing phases.", "Plain r²SCAN's moments in the antiferromagnetic metals that we tested were about right where the measured ones are large, but 1 to 2 μB too high where those are about 2 μB or less. Plain r²SCAN also gives moments, small or large, to many metals that have no magnetic order."], "caution": "Some of these results are doubtful; see the notes after them.", "structure": {"cell": {"a": 4.128, "c": 18.911}, "sites": [["Ti", "6c", 0, 0, 0.3862], ["Co", "3a", 0, 0, 0], ["Co", "6c", 0, 0, 0.2581], ["Zn", "6c", 0, 0, 0.1318]], "relaxed_in": "r²SCAN", "starting_structure": "a calculated one from the Alexandria database"}, "values": {"magnetic_order": "antiferromagnetic", "kind_of_order_is_decided_in_this_method": true, "net_moment_μB_per_formula_unit": 0.0, "site_moments_μB": {"Ti": [0.39, -0.39], "Co1": [1.08, -1.08], "Co2": [0.75, -0.75]}, "list_of_orders": [{"order": "the ground state's order (spins opposed in all of the Co2–Ti pairs at 2.41 Å, none of the Co1–Co2 pairs at 2.76 Å and all of the Co2–Co2 pairs at 4.23 Å)", "energy_meV_per_magnetic_atom": -16.4}, {"order": "spins opposed in 1/3 of the Co1–Co2 pairs at 2.76 Å and 2/3 of the Co2–Co2 pairs at 4.23 Å (no moment on Ti and 0.5 to 1.0 μB on Co)", "energy_meV_per_magnetic_atom": -12.7}, {"order": "spins opposed in 1/3 of the Co1–Co2 pairs at 2.76 Å and 1/3 of the Co2–Co2 pairs at 4.23 Å (no moment on Ti)", "energy_meV_per_magnetic_atom": -9.1}, {"order": "parallel spins (0.2 μB on Ti and 0.3 to 0.9 μB on Co)", "energy_meV_per_magnetic_atom": 0}]}, "ground_state": {"method": "r²SCAN", "program": "dft", "energy_above_hull_meV_per_atom": 116}, "notes_on_the_results": {"notes": ["By their coarse meshes of k-points, the list's energies can be several meV off.", "Spins are parallel out to 4.13 Å, and opposed in all of the Co2–Co2 pairs at 4.20 Å and in all of the Co1–Co2 pairs at 4.88 Å. The spins form (001) layers 1.4 to 3.5 Å apart, three up and three down.", "This is the lowest state found from ten collinear starts. The list's distances and energies, per Co, are from rougher runs with fewer k-points, on the structure relaxed from parallel spins. With the two compared states relaxed and with the full k-points, this state lies 17.9 meV per Co below parallel spins. The list leaves out further states, from −1.9 up."]}}